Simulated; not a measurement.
{"film": "amorphous In–Zn oxide (In:Zn = 2:1)", "defect": "an oxygen vacancy", "method": "Plane-wave PAW DFT in VASP 6.6.1, with the potentials In_d, Ga_d_GW, Zn, O and H, at 450 eV, in a periodic amorphous cell of about 72 metal atoms, made self-consistent at the one k-point (¼, ¼, ¼). Each run begins with a rough one in PBEsol, which in a charged cell gives a BRMIX warning, as it starts from neutral atoms. Every run is a single point at a structure that r²SCAN relaxed in our DFT code, in a cell that a learned potential had quenched. A defect's structure is a minimum from a search about one site. It needn't be the lowest there, nor its charge the stable one. The cell has one defect for about 100 O, and a uniform background cancels any charge. Its O are matched to the perfect film's by the least movement, which also names any vacant site, and a distance from the defect is from the nearest of that site and its H. r²SCAN and LAK are meta-GGAs, and HSE06 is a screened hybrid. A hyperfine coupling, as ESR or ENDOR sees it, is between the cell's one unpaired electron and a nucleus, with the atoms at rest, scalar relativity and no spin–orbit coupling. It has an isotropic (Fermi contact) part and a dipolar one, and its principal values include both. The core's polarisation is included for O, and left out for the metals. The nuclear g-factors are 5.586 for ¹H, −0.758 for ¹⁷O, 1.231 for ¹¹⁵In, 1.344 for ⁶⁹Ga and 0.350 for ⁶⁷Zn, from PySCF's table. An atom's spin is that within its own sphere, so the atoms' spins add up to less than one, and H's small sphere holds only about 37% of a neutral H atom's. The spread is the share of the atoms over which the spin lies, by the participation ratio of their spins' sizes. The pattern's standard deviation is that in field of all the ESR lines together, resolved splittings included, from the couplings of all the cell's In, Ga and H, taken as those isotopes, over all directions, at a g of 2 and in a much greater field. It isn't one line's width, and where one nucleus gives most of it, ESR may see separate lines. In, Ga and Zn count as bonded to O within 2.65, 2.35 and 2.5 Å, and to H within 2.45, 2.2 and 2.25, and H to O within 1.3.", "film's_making": "The film is modelled by 8 cubic, periodic and stoichiometric cells of 168 atoms, with no surface and no hydrogen of their own. A learned potential cooled each from a melt, at 30 K/ps from 1,900 to 700 K, at no pressure. Most compositions were cooled more slowly, but those like this one then tend to crystallise. r²SCAN relaxed the cells to zero pressure, though a cube keeps a shear stress of about 1 GPa, and aged them: it put a vacancy (neutral, and +2) or a proton at each O, or a hydride beside each metal atom, relaxed, undid that and relaxed again, and kept any form that was over 0.04 eV lower with no O–O or metal–metal bond. A wider search can still find lower ones. A sputtered or ALD film isn't made so, and its structure may differ.", "known_errors": "Such a form is almost never the stable one, and many sites have none. Of about 2,100, 99% lay over the mean of the two neighbouring charges in HSE06, and a neutral H atom by 1.7 to 3.2 eV. In eight small radicals in r²SCAN, each element's largest principal values were on average within 3% of those of PySCF with all electrons. In another, whose spin lies in a p orbital of O, r²SCAN's isotropic part there was 50% too large, and HSE06's 4%. At a Zn with spin in its d shell, the core's term that is left out can exceed the isotropic coupling. In six defects' cells in r²SCAN, four k-points moved the largest isotropic coupling by at most 3%, though in three the gap closed, so a larger cell, which wasn't tried, might not hold the electron so. LAK's and HSE06's values are at r²SCAN's structure, and would differ at their own. No second code has repeated a film.", "lab_check": "Against the largest principal values at ten nuclei, of interstitial Zn in ZnSe, H in CaF₂, muonium in MgO and the radicals ZnH, GaO and InO, HSE06's median miss was 5%, with eight within 30%, which passes our bars of 15% and three quarters. r²SCAN's was 5%, and LAK's 6%. But the only Ga and In among them, in GaO and InO, were 46 and 68% too small in HSE06, 30 and 44% in r²SCAN, and 10 and 12% in LAK. We found no measured coupling of a vacancy, or in a film.", "series": "Hyperfine couplings: oxygen vacancies in amorphous In–Zn oxide (In:Zn = 2:1)", "cell": {"name": "cell 7, site 121", "atoms_with_no_defect": "In48 Zn24 O96", "side_Å": 13.01, "film's_density_g/cm³": 6.48}, "charge": "+1", "metals_about_the_vacant_site_in_the_perfect_film": "In2Zn", "atoms_within_4_Å_of_the_defect_or_described_below,_by_their_numbers_in_this_cell,_xyz_in_Å": "the vacant site: 0.00 0.00 0.00; O 113: 1.66 -1.01 0.23; Zn 56: 0.46 -1.63 -1.10; In 34: 1.74 1.00 0.25; In 33: -1.86 0.83 0.13; O 85: -0.52 -0.77 -2.66; O 109: -1.18 -2.56 -0.60; O 94: -1.15 1.68 2.07; O 123: 1.79 1.36 -1.85; O 152: 1.95 1.01 2.46; O 114: 1.56 3.07 0.56; O 138: -3.22 0.13 -1.37; In 25: 0.33 1.07 -3.41; Zn 54: 2.36 -2.28 1.47; O 151: -3.29 0.00 1.46; In 19: -2.60 -1.86 -1.96; O 166: -2.47 2.88 0.07; In 18: -0.63 3.56 1.28; O 81: -1.59 2.14 -2.90; In 4: 0.19 1.47 3.70; O 149: 1.31 -3.25 -1.92; In 38: -4.75 -0.59 -0.01; In 10: -4.58 3.70 0.37", "about_this_form": ["This form is a minimum in r²SCAN, but not in HSE06. Relaxing it in HSE06 in our DFT code led to another structure, with a move of 0.6 Å. All values here, HSE06's included, are at r²SCAN's structure.", "In r²SCAN this form's highest filled level lies over the conduction edge or within 0.6 eV of it, so in a larger cell the band may take its electrons."], "electrons": "one more than O²⁻, OH⁻, H⁻ and H₂ need", "spin's_spread": {"r²SCAN": 0.041, "LAK": 0.037, "HSE06": 0.031}, "atom_with_the_most_spin_in_its_sphere": {"r²SCAN": "In 33", "LAK": "In 33", "HSE06": "In 33"}, "nuclei,_which_are_any_H_and_the_atoms_with_the_most_spin_or_contact_density": [{"nucleus": "¹¹⁵In of atom 33", "neighbours": "O at 2.12, 2.14, 2.15 and 2.23 Å; nearest metal Zn at 3.12 Å", "from_the_defect_Å": 2.04, "in_the_perfect_film": "O at 2.05, 2.11, 2.14, 2.15 and 2.23 Å; nearest metal Zn at 3.13 Å", "moved_from_there_Å": 0.08, "spin_in_s,_p_and_d": {"r²SCAN": "0.130 0.088 0.001", "LAK": "0.143 0.097 -0.003", "HSE06": "0.153 0.088 0.003"}, "isotropic_coupling_MHz": {"r²SCAN": 4033, "LAK": 4241, "HSE06": 4328}, "principal_values_MHz": {"r²SCAN": [3946, 3949, 4205], "LAK": [4143, 4149, 4429], "HSE06": [4233, 4237, 4513]}}, {"nucleus": "¹⁷O of atom 94", "neighbours_(and_how_many_O_each_metal_has)": "In at 2.10 Å (6 O), Zn at 2.11 Å (5 O), In at 2.12 Å (6 O), In at 2.23 Å (4 O)", "from_the_defect_Å": 2.9, "in_the_perfect_film": "Zn at 2.04 Å (5 O), In at 2.10 Å (6 O), In at 2.11 Å (6 O), In at 2.23 Å (5 O)", "moved_from_there_Å": 0.09, "spin_in_s,_p_and_d": {"r²SCAN": "0.008 0.065 0.000", "LAK": "0.008 0.070 0.000", "HSE06": "0.009 0.064 0.000"}, "isotropic_coupling_MHz": {"r²SCAN": -72, "LAK": -76, "HSE06": -77}, "principal_values_MHz": {"r²SCAN": [-59, -60, -97], "LAK": [-63, -63, -101], "HSE06": [-64, -64, -103]}}, {"nucleus": "¹⁷O of atom 138", "neighbours_(and_how_many_O_each_metal_has)": "In at 2.15 Å (4 O), In at 2.17 Å (6 O), In at 2.17 Å (5 O), In at 2.22 Å (5 O)", "from_the_defect_Å": 3.5, "in_the_perfect_film": "In at 2.15 Å (5 O), In at 2.18 Å (5 O), In at 2.19 Å (6 O), In at 2.22 Å (5 O)", "moved_from_there_Å": 0.06, "spin_in_s,_p_and_d": {"r²SCAN": "0.004 0.043 0.000", "LAK": "0.004 0.046 0.000", "HSE06": "0.005 0.043 0.000"}, "isotropic_coupling_MHz": {"r²SCAN": -39.7, "LAK": -41.2, "HSE06": -42.0}, "principal_values_MHz": {"r²SCAN": [-31.1, -31.3, -56.6], "LAK": [-32.6, -32.9, -58.0], "HSE06": [-33.2, -33.4, -59.4]}}, {"nucleus": "¹¹⁵In of atom 34", "neighbours": "O at 2.01, 2.11, 2.13 and 2.22 Å; nearest metal In at 3.15 Å", "from_the_defect_Å": 2.02, "in_the_perfect_film": "O at 2.08, 2.08, 2.17, 2.18 and 2.29 Å; nearest metal In at 3.17 Å", "moved_from_there_Å": 0.2, "spin_in_s,_p_and_d": {"r²SCAN": "0.005 0.007 0.006", "LAK": "0.003 0.007 0.007", "HSE06": "0.006 0.009 0.006"}, "isotropic_coupling_MHz": {"r²SCAN": 156, "LAK": 94, "HSE06": 170}, "principal_values_MHz": {"r²SCAN": [142, 144, 182], "LAK": [79, 80, 122], "HSE06": [154, 156, 200]}}, {"nucleus": "¹¹⁵In of atom 10", "neighbours": "O at 2.13, 2.16, 2.18, 2.27, 2.28 and 2.31 Å; nearest metal Zn at 3.08 Å", "from_the_defect_Å": 5.89, "in_the_perfect_film": "O at 2.11, 2.15, 2.17, 2.24, 2.33 and 2.33 Å; nearest metal Zn at 3.08 Å", "moved_from_there_Å": 0.04, "spin_in_s,_p_and_d": {"r²SCAN": "0.002 0.001 0.001", "LAK": "0.002 0.001 0.001", "HSE06": "0.002 0.001 0.001"}, "isotropic_coupling_MHz": {"r²SCAN": 54.1, "LAK": 41.5, "HSE06": 49.7}, "principal_values_MHz": {"r²SCAN": [52.2, 52.6, 57.5], "LAK": [39.6, 39.9, 45.1], "HSE06": [47.8, 48.0, 53.3]}}, {"nucleus": "¹¹⁵In of atom 38", "neighbours": "O at 2.12, 2.15, 2.16, 2.17 and 2.19 Å; nearest metal Zn at 3.05 Å", "from_the_defect_Å": 4.79, "in_the_perfect_film": "O at 2.12, 2.14, 2.14, 2.18 and 2.18 Å; nearest metal In at 3.21 Å", "moved_from_there_Å": 0.09, "spin_in_s,_p_and_d": {"r²SCAN": "0.002 0.000 0.000", "LAK": "0.002 0.000 0.000", "HSE06": "0.002 0.000 0.000"}, "isotropic_coupling_MHz": {"r²SCAN": 70.6, "LAK": 53.7, "HSE06": 64.9}, "principal_values_MHz": {"r²SCAN": [69.9, 70.3, 71.7], "LAK": [53.0, 53.4, 54.5], "HSE06": [64.1, 64.5, 66.1]}}], "ESR_pattern's_standard_deviation_mT": {"whole": {"r²SCAN": 414.7, "LAK": 435.6, "HSE06": 444.9}, "without_the_nucleus_that_adds_most": {"r²SCAN": 23.4, "LAK": 15.8, "HSE06": 23.0}}, "run_times": ["r²SCAN single point with spin, and hyperfine couplings, in VASP (167 atoms): 2,900 s on 16 vCPUs (AMD EPYC).", "LAK single point with spin, and hyperfine couplings, in VASP (167 atoms): 3,047 s on 16 vCPUs (AMD EPYC).", "HSE06 single point with spin, and hyperfine couplings, in VASP (167 atoms): 3,455 s on 32 vCPUs (AMD EPYC)."]}